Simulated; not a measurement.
{"formula": "Zr4CoGe", "space_group": "P4/mcc", "property": "magnetocrystalline anisotropy and orbital moments", "method": {"name": "r²SCAN with spin–orbit coupling, in the projected form, by second variation, summed by tetrahedra", "program": "dft", "known_error": "On 20 ferromagnetic metals in our tests, given their measured structures and orders, it had the measured easy direction for 16 and the anisotropy constant within a factor of two for 10, but another order can reverse its sign. r²SCAN has no unique form for spins that can tilt. On 60 random magnets with small cells, in the DFT code but with smearing, older PAW data and coarser k-meshes, the spin–orbit part in its multicollinear form, which we trust less, differed from the projected form's by a median of 21%, and had the other sign for 6. In the projected form, second variation came within 10% of self-consistent runs for 56 of the 58 of those that had both."}, "notes": ["The anisotropy is for 0 K, and includes the dipolar energy. We haven't tested the orbital moments against measurements.", "The remaining notes are on the crystal's structure and ground state.", "r²SCAN puts the magnetic metals Cr, Fe and Co too low in energy beside many of their compounds, so one that has been made can seem unstable, most of all where that element is among its competing phases."], "caution": "The crystal's structure or ground state is in some doubt; see the notes after the results.", "values": {"anisotropy_constant_MJ_per_m3": -0.76, "anisotropy_energy_meV_per_magnetic_atom": -0.55, "easy_plane_at_right_angles_to": "c", "direction_is_clear_of_the_k_point_error": true, "orbital_moments_μB": {"spins along c": {"Zr": -0.002, "Co": 0.033}, "spins along a": {"Zr": -0.004, "Co": 0.03}}}, "structure": {"cell": {"a": 6.521, "c": 5.457}, "sites": [["Zr", "8m", 0.1523, 0.3265, 0], ["Co", "2a", 0, 0, 0.25], ["Ge", "2c", 0.5, 0.5, 0.25]], "relaxed_in": "r²SCAN", "starting_structure": "a calculated one, made by putting other elements into a structure from the Materials Project or the Crystallography Open Database and relaxing it with the learned potential PET-OMat"}, "ground_state": {"method": "r²SCAN", "program": "dft", "energy_above_hull_meV_per_atom": 73, "magnetic_order": "ferrimagnetic", "kind_of_order_is_decided_in_this_method": false}, "notes_on_the_results": {"notes": ["Spin–orbit coupling is added to the collinear state by second variation. In r²SCAN the spin moments within atomic spheres are Zr 0.07, Co −0.53 μB.", "The spins lie in the plane at right angles to c. Along c they cost 0.55 meV per magnetic atom more, so K = −0.76 MJ/m³, to within about 0.03 from the k-points and how they are summed.", "In meV per magnetic atom, the energy along a less that along c is made of −0.52 from spin–orbit coupling in second variation with smearing, −0.03 from removing the smearing and +0.00 from the dipolar fields between the atoms (without a sample's shape). Half the change in each element's spin–orbit energy is Zr −0.15, Co −0.34, Ge −0.01. That splits what two elements cause together equally between them, and would add up to the first part if second order were exact.", "Orbital moments are means over a site's atoms, projected on orthogonalised (Löwdin) atomic orbitals, in second variation, and positive where parallel to the atom's spin.", "The dipolar part is summed over the spin density of the run without spin–orbit coupling. It leaves out each atom's field on itself, taking an atom to be all the points that lie nearest to it.", "In its projected form, r²SCAN sees the spin density only along the direction that is being tested, so a tilt of the spins away from that direction has no exchange field.", "The finest k-mesh has 1,792 points. The directions' energies are summed on it by tetrahedra, which have no smearing but converge more slowly with the k-mesh. The density, the spin and orbital moments and the elements' shares have a Gaussian smearing of 0.1 eV. The PAW data and the cutoff, of 561 eV, are the defaults of the DFT code.", "The remaining notes are on the crystal's structure and ground state.", "The magnetic order is undecided, since the lowest states are too close to rank with confidence. DFT often gives a metal weak moments that the real one lacks, so this one's may not be real."]}, "run_times": {"this_property": ["r²SCAN single point (12 atoms, 224 k-points, spin-polarised): 47 s on 4 vCPUs (Intel Xeon).", "NumPy and SciPy, dipolar sum over the spin density: 7 s on 4 vCPUs (Intel Xeon).", "r²SCAN single point with force-theorem magnetic anisotropy, continued from the converged state (12 atoms, 224 k-points, 1,792-point k-mesh for the non-self-consistent bands, spin-polarised): 3.8 min on 4 vCPUs (Intel Xeon).", "Together these used 19 vCPU-minutes."]}}